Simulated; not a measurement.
{"formula": "MgFeCo2C", "space_group": "C2/m", "property": "magnetocrystalline anisotropy and orbital moments", "method": {"name": "r²SCAN with spin–orbit coupling, in the projected form, by second variation, summed by tetrahedra, without the spins' canting", "program": "dft", "known_error": "On 20 ferromagnetic metals in our tests, given their measured structures and orders, it had the measured easy direction for 16 and the anisotropy constant within a factor of two for 10, but another order can reverse its sign. r²SCAN has no unique form for spins that can tilt. On 60 random magnets with small cells, in the DFT code but with smearing, older PAW data and coarser k-meshes, the spin–orbit part in its multicollinear form, which we trust less, differed from the projected form's by a median of 21%, and had the other sign for 6."}, "notes": ["An element's sites are numbered as they come in the structure.", "The remaining notes are on the crystal's structure and ground state.", "r²SCAN puts the magnetic metals Cr, Fe and Co too low in energy beside many of their compounds, so one that has been made can seem unstable, most of all where that element is among its competing phases.", "r²SCAN can give a metal moments that are too large, or that the real one lacks, and can choose the wrong order."], "values": {"anisotropy_constant_MJ_per_m3": 0.36, "anisotropy_energy_meV_per_magnetic_atom": 0.042, "easy_axis": "[0.16 0 1]", "hard_axis": "b", "direction_is_clear_of_the_k_point_error": true, "orbital_moments_μB": {"spins along [0.16 0 1]": {"Fe": 0.076, "Co": 0.054}, "spins along [1 0 −0.24]": {"Fe": 0.043, "Co": 0.061}}}, "structure": {"cell": {"a": 5.4, "b": 5.48, "c": 3.832, "beta": 93.09}, "sites": [["Mg", "2a", 0, 0, 0], ["Fe", "2b", 0, 0.5, 0], ["Co", "4f", 0.25, 0.25, 0.5], ["C", "2d", 0, 0.5, 0.5]], "relaxed_in": "r²SCAN", "starting_structure": "a calculated one from the Alexandria database"}, "ground_state": {"method": "r²SCAN", "program": "dft", "energy_above_hull_meV_per_atom": 164, "magnetic_order": "antiferromagnetic"}, "notes_on_the_results": {"notes": ["In the calculated order, spins are parallel out to 2.66 Å, and opposed in all of the Co–Co pairs at 2.70 Å and in none at 2.74 Å. The real crystal's pattern can be another.", "Spin–orbit coupling is added to the collinear state by second variation. In r²SCAN the spin moments within atomic spheres are Fe ±2.13, Co ±1.41 μB. The magnetic atoms are taken to be those of Fe and Co.", "The easiest direction is [0.16 0 1]. Spins along [1 0 −0.24] cost 0.042 meV per magnetic atom more, and along b, the hardest, 0.080. The barrier between the first two is K = 0.361 MJ/m³, to within about 0.024 from the k-points and how they are summed.", "In meV per magnetic atom, the energy along [1 0 −0.24] less that along [0.16 0 1] is made of +0.0154 from spin–orbit coupling in second variation with smearing, +0.0003 from removing the smearing and +0.0268 from the dipolar fields between the atoms (without a sample's shape). Half the change in each element's spin–orbit energy is Mg +0.0003, Fe +0.0146, Co −0.0020, C −0.0006. That splits what two elements cause together equally between them, and would add up to the first part if second order were exact.", "Orbital moments are means over a site's atoms, projected on orthogonalised (Löwdin) atomic orbitals, in second variation, and positive where parallel to the atom's spin.", "The dipolar part is summed over the spin density of the run without spin–orbit coupling. It leaves out each atom's field on itself, taking an atom to be all the points that lie nearest to it. With touching spheres as the atoms, it would be +0.0234 meV per magnetic atom, in place of +0.0268.", "In its projected form, r²SCAN sees the spin density only along the direction that is being tested, so a tilt of the spins away from that direction has no exchange field. Symmetry lets the spins cant when they lie along some of these directions. The projected form leaves out the energy of that canting, which can exceed the whole anisotropy, and reverse its sign.", "The finest k-mesh has 2,744 points. The directions' energies are summed on it by tetrahedra, which have no smearing but converge more slowly with the k-mesh. The density, the spin and orbital moments and the elements' shares have a Gaussian smearing of 0.1 eV. The PAW data and the cutoff, of 561 eV, are the defaults of the DFT code.", "The anisotropy is for 0 K, and includes the dipolar energy. We haven't tested the orbital moments against measurements. The anisotropy belongs to the distorted crystal, and can be quite different in space group P4/mmm, with which the relaxation began.", "The remaining notes are on the crystal's structure and ground state.", "The crystal's relaxation began in space group P4/mmm with 5 atoms in the primitive cell, and didn't keep that symmetry."]}, "run_times": {"this_property": ["r²SCAN single point (10 atoms, 7×7×7 k-mesh, spin-polarised): 32 s on 4 vCPUs (Intel Xeon).", "NumPy and SciPy, dipolar sum over the spin density: 4 s on 4 vCPUs (Intel Xeon).", "r²SCAN single point with force-theorem magnetic anisotropy, continued from the converged state (10 atoms, 7×7×7 k-mesh, 14×14×14 k-mesh for the non-self-consistent bands, spin-polarised): 6.0 min on 4 vCPUs (Intel Xeon).", "Together these used 26 vCPU-minutes."]}}